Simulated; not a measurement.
{"formula": "CuSn(BO3)2", "space_group": "P-1", "property": "relaxed structure and formation energy", "method": {"name": "r²SCAN+U (U = 3 eV on Cu)", "program": "dft", "known_error": "On oxides, oxysalts and halides of mono- and divalent Cu in our tests, each left out of the fit of its elements' energies, it missed measured formation enthalpies by 0.02 eV per atom on average. Its competing phases and elements may have used any of our builds. Put on one zero, their energies agreed within 0.13 meV per atom in nine of ten, but about one magnetic run in fifty ended in another state."}, "notes": ["A learned potential took the relaxation's first steps, and DFT finished it. No distortion of lower symmetry was looked for, except any that an order of spins or orbitals brings, so the crystal may be unstable against one.", "The values with spin–orbit coupling rest on a further run, with no atom moved and the spins started along c. All the others leave it out.", "The hull is built from a list of measured and predicted phases of these elements, in the same method. Most of those were relaxed by a learned potential and then loosely by DFT, which in a few left the potential's cell as it was.", "The energies of the metals with a U, and of O₂, F₂ and Cl₂, each have a shift that is fitted to measured formation enthalpies.", "A label such as O1 counts that element's sites, in the structure's order.", "Our list of phases has no other structure of this formula, so none was compared.", "Its gap is called direct or indirect in the zone of the magnetic cell, which is twice as large as the crystal's primitive cell and folds its bands.", "In our tests on ten oxides and oxychlorides of divalent Cu, the gap in r²SCAN with a U missed measured ones by 0.4 eV on average, and was from 1.0 too narrow to 0.4 too wide.", "r²SCAN+U can choose the wrong magnetic order, or give one to a crystal that really has none.", "With a U, an order of the d orbitals can distort a crystal far more than it really does."], "caution": "Some of these results are doubtful; see the notes after them.", "structure": {"cell": {"a": 4.665, "b": 4.695, "c": 5.515, "alpha": 89.08, "beta": 67.24, "gamma": 62.21}, "sites": [["Cu", "1a", 0, 0, 0], ["Sn", "1g", 0, 0.5, 0.5], ["B", "2i", 0.4792, 0.7734, 0.2541], ["O", "2i", 0.1997, 0.0602, 0.2467], ["O", "2i", 0.2213, 0.2301, 0.7488], ["O", "2i", 0.462, 0.4919, 0.2674]], "relaxed_in": "r²SCAN+U (U = 3 eV on Cu)", "before_relaxation": {"source": "a calculated one from the Open Quantum Materials Database", "space_group": "R-3", "cell": {"a": 4.74, "c": 14.911}, "sites": [["Cu", "3a", 0, 0, 0], ["Sn", "3b", 0, 0, 0.5], ["B", "6c", 0, 0, 0.2489], ["O", "18f", 0.002, 0.2924, 0.2489]]}}, "values": {"formation_energy_eV_per_atom": -2.075, "energy_above_hull_meV_per_atom": 42, "band_gap_eV": 2.33, "gap_is_direct": false, "least_direct_gap_eV": 2.35, "density_g_per_cm3": 5.16, "volume_Å3_per_atom": 9.65, "magnetic_order": "antiferromagnetic", "kind_of_order_is_decided_in_this_method": true, "net_moment_μB_per_formula_unit": 0.0, "formation_energy_with_spin_orbit_eV_per_atom": -2.073, "band_gap_with_spin_orbit_eV": 2.33, "dimensions_of_bonding": 3, "is_polar": false, "nearest_neighbours_Å": {"B–O": 1.36, "Cu–O": 2.01, "Sn–O": 2.02}, "neighbours": {"Cu": "6 O (4 at 2.01 and 2 at 2.38 Å) [CuO₆ octahedron, uneven bonds, angles 85 to 95°]", "Sn": "6 O (2 at 2.02 and 4 at 2.09 Å) [SnO₆ octahedron]", "B": "3 O (1 at 1.36 and 2 at 1.38 Å)", "O1": "1 B at 1.38 Å, 1 Cu at 2.01 Å and 1 Sn at 2.09 Å", "O2": "1 B at 1.38 Å, 1 Cu at 2.01 Å and 1 Sn at 2.09 Å", "O3": "1 B at 1.36 Å, 1 Sn at 2.02 Å (B–O–Sn 121°) and 1 Cu at 2.38 Å"}, "shortest_distances_of_other_pairs_Å": {"Cu–Sn": 3.59}, "lowest_mixture_of_other_formulas": [{"formula": "CuB2O4", "space_group": "I-42d", "share_of_atoms": 0.7, "formation_energy_eV_per_atom": -2.182, "structure_is_from": "the Materials Project"}, {"formula": "SnO2", "space_group": "P4_2/mnm", "share_of_atoms": 0.3, "formation_energy_eV_per_atom": -1.968, "structure_is_from": "the Materials Project"}], "energy_above_that_mixture_meV_per_atom": 42}, "notes_on_the_results": {"notes": ["The crystal's relaxation began in space group R-3 with 10 atoms in the primitive cell, and didn't keep that symmetry.", "Through its 6 O, Cu shares corners with 6 Sn and 6 B. Through its 6 O, Sn shares corners with 6 Cu and 6 B. Through its 3 O, B shares corners with 3 Cu and 3 Sn.", "The formation energy is relative to Cu's fitted energy, grey Sn, α-rhombohedral B and O₂'s fitted energy.", "Occupations of the d shells' natural orbitals, out of 1 for each spin, with U = 3 eV on Cu: Cu, majority 1.00 × 3, 0.99 × 2 and minority 1.00 × 3, 0.99, 0.26.", "The electrons with a U may settle in several states, and this is the lowest that a search found in this cell. The orbitals with a U have less symmetry than the starting structure, and the atoms were free to follow."]}, "run_times": {"relaxation_and_ground_state": ["The learned potential PET-MAD, first guess at the structure, which DFT may not use (10 atoms): 12 s on 4 vCPUs (Intel Xeon).", "r²SCAN+U single point (10 atoms, 100 k-points, spin-polarised): 18 s on 4 vCPUs (Intel Xeon).", "r²SCAN+U search for the lowest filling of the orbitals, 3 runs (spin-polarised, light settings): from 21 s (10 atoms, 36 k-points) to 50 s (10 atoms, 25 k-points) on 4 vCPUs (Intel Xeon), summing to 95 s.", "r²SCAN+U single point, 13 runs: from 11 s (10 atoms, 80 k-points, light settings) to 40 s (10 atoms, 100 k-points, spin-polarised) on 4 vCPUs (Intel Xeon), summing to 4.2 min.", "r²SCAN+U single point, 9 runs (spin-polarised): from 5 s (20 atoms, 40 k-points, light settings) to 22 s (20 atoms, 216 k-points) on 16 vCPUs, summing to 89 s.", "r²SCAN+U relaxation, 2 runs (10 atoms, 100 k-points, spin-polarised): 15 s (12 steps) and 17 s (13 steps) on 16 vCPUs (AMD EPYC).", "r²SCAN+U single point with band energies, 3 runs (20 atoms, spin-polarised): from 8 s (36 k-points, bands at 14 k-points) to 33 s (216 k-points, bands at 198 k-points) on 16 vCPUs (AMD EPYC), summing to 58 s.", "r²SCAN+U+SOC single point with band energies (20 atoms, 36 k-points, bands at 14 k-points): 21 s on 16 vCPUs (AMD EPYC).", "Together these used 78 vCPU-minutes."]}}